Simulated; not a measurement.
{"formula": "BaIrPdGe2", "space_group": "I-4m2", "property": "plasma frequency and Fermi velocity", "method": {"name": "r²SCAN", "program": "The DFT code and BoltzTraP2 26.3.1", "known_error": "In our tests on 28 metals, its plasma frequencies missed the measured ones by 13% in the median and were mostly too high, most of all in the magnets Fe and FeSn, at 1.7 and 2.6 times the measured."}, "notes": ["BoltzTraP2 interpolated the bands from 180 irreducible k-points. The sums over the Fermi surface are at 300 K, without spin–orbit coupling. The plasma frequency is Drude's, unscreened. All electrons are taken to have one mean free path λ, which isn't calculated. Correlations that make electrons heavier are left out."], "structure": {"cell": {"a": 4.137, "c": 12.901}, "sites": [["Ba", "2a", 0, 0, 0], ["Ir", "2c", 0, 0.5, 0.25], ["Pd", "2d", 0, 0.5, 0.75], ["Ge", "4e", 0, 0, 0.3544]], "relaxed_in": "r²SCAN", "starting_structure": "a calculated one from the Alexandria database"}, "values": {"plasma_frequency_eV": 3.58, "rms_fermi_velocity_1e5_m_per_s": 4.69, "resistivity_times_mean_free_path_1e-16_ohm_m2": 18.9, "lowest_plasma_frequency_eV": 2.48, "highest_plasma_frequency_eV": 4.02, "resistivity_times_mean_free_path_along_best_axis_1e-16_ohm_m2": 15.4, "resistivity_times_mean_free_path_along_worst_axis_1e-16_ohm_m2": 34.8}, "ground_state": {"method": "r²SCAN", "program": "dft", "energy_above_hull_meV_per_atom": 47, "magnetic_order": "none"}, "notes_on_the_results": {"notes": ["The plasma frequency is 4.02 eV in the ab plane and 2.48 along c, with a root mean square of 3.58. On their own k-mesh, these sums have 0.49 states per eV and atom at the Fermi level.", "The resistivity times λ is 15.4 × 10⁻¹⁶ Ω m² in the ab plane and 34.8 along c, with a harmonic mean of 18.9."]}, "run_times": {"this_property": ["r²SCAN single point with band energies, 3 runs (5 atoms, 400 k-points): from 15 s (bands at 87 k-points) to 39 s (bands at 320 k-points) on 4 vCPUs, summing to 77 s.", "BoltzTraP2, band interpolation and Boltzmann transport, 2 runs (5 atoms, 5 bands): 6 s (180 irreducible k-points) and 7 s (87 irreducible k-points) on 4 vCPUs (AMD EPYC).", "Together these used 6.0 vCPU-minutes."]}}